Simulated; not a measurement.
{"formula": "C4H3AgN2O", "space_group": "P2_1/c", "property": "Bader charges", "method": {"name": "r²SCAN+rVV10, with Bader's analysis of the density", "program": "our DFT code", "known_error": "In our tests on over 100 crystals, our DFT code's and VASP's mean charges of an element differed by 0.01 e in the median, and by about 0.3 e at most, in perchlorates, where our DFT code's match a calculation with all the electrons."}, "notes": ["Sites are numbered by element in the order of the structure's list, and are given only where an element's atoms differ by 0.05 e or more.", "A Bader charge is not an oxidation state: in a salt it's usually smaller, and in an alloy it also counts how the atoms share the space.", "Our own script averages the atoms' charges, and gives any maximum of the density on a bond between two like atoms of a non-metal or metalloid to those atoms.", "The remaining notes are on the crystal's structure and ground state.", "r²SCAN+rVV10 puts Cu's and Ag's filled d levels too high, so such a compound's gap is typically 0.6 to 1.1 eV too narrow, and can close."], "structure": {"cell": {"a": 7.391, "b": 5.295, "c": 12.61, "beta": 119.17}, "sites": [["Ag", "4e", 0.1308, 0.238, 0.0452], ["C", "4e", 0.1667, 0.1968, 0.8058], ["C", "4e", 0.2745, 0.6591, 0.4314], ["C", "4e", 0.3331, 0.6129, 0.2609], ["C", "4e", 0.3652, 0.7463, 0.361], ["O", "4e", 0.2679, 0.7156, 0.0138], ["N", "4e", 0.1869, 0.0796, 0.9039], ["N", "4e", 0.2254, 0.1085, 0.7282], ["H", "4e", 0.0955, 0.1185, 0.2873], ["H", "4e", 0.3883, 0.6806, 0.2008], ["H", "4e", 0.4536, 0.5795, 0.8866]], "relaxed_in": "r²SCAN+rVV10", "starting_structure": "a measured one from the Crystallography Open Database"}, "values": {"mean_charges_e": {"Ag": 0.61, "C": 0.73, "O": -1.26, "N": -1.31, "H": 0.11}, "charges_of_unlike_sites_e": {"C1": 1.18, "C2": 1.34, "C3": 0.45, "C4": -0.04}, "mean_basin_volumes_Å3": {"Ag": 20.7, "C": 8.0, "O": 15.0, "N": 12.7, "H": 4.8}}, "ground_state": {"method": "r²SCAN+rVV10", "program": "our DFT code", "energy_above_hull_meV_per_atom": 249, "magnetic_order": "none"}, "notes_on_the_results": {"notes": ["The remaining notes are on the crystal's structure and ground state.", "Its volume ends 6% smaller than in the measured structure from which it began. The calculation leaves out thermal and zero-point expansion."]}, "run_times": {"this_property": ["Our DFT code, r²SCAN+rVV10 single point with Bader charges (44 atoms, 105 k-points): 28 s on 16 vCPUs (AMD EPYC)."]}}